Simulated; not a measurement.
{"series": "Substitutional Sn at the perfect screw dislocation (glide set) in diamond-cubic elements", "what_changes": "the host", "about": "These values are gathered from the members' own records, and the series may have further members that aren't given here. A pair of members is compared in the methods that have both. The methods disagree on it if two put it in opposite orders, each by more than any stated margin, and it's otherwise too close to tell if one is within that margin. Signs are counted likewise. A percentage is null where the mean size is within the margin. Agreement between methods doesn't show that they're right.", "quantities": [{"quantity": "the binding energy at the best place found, with the Fermi level at mid-gap unless a note says otherwise, in eV (positive for attraction)", "methods_and_checks": ["Plane-wave PAW DFT, on periodic arrays of dislocations 1 to 4 nm apart. r²SCAN relaxed the structures, and the other methods are single points. This kind of calculation missed its small check against measurements. In Si, r²SCAN binds neutral O 44% and neutral B 90% more strongly than measured, and neutral Au 53% more weakly, though measurements average over sites. A weaker check of sites, mostly against images of nitride alloys, passed with 9 of 10: in eight cases in GaN, AlN and diamond (four from one experiment) r²SCAN puts the solute on the observed side of the core, as its size alone would, and in GaN it picks the dislocation that gathers more Al, but not the one that gathers more Mg. Binding energies in other hosts, and the charge levels, are unchecked."], "members": [{"member": "Si", "r²SCAN": 0.31, "HSE06": 0.3, "dielectric-dependent r²SCAN hybrid": 0.31}, {"member": "Ge", "note": "Its Fermi level is 48% of the way up the gap. In r²SCAN the clean cell would itself take up charge at that Fermi level, so the neutral line isn't the true reference there. Its record lists other doubts.", "r²SCAN": 0.21, "HSE06": 0.21, "dielectric-dependent r²SCAN hybrid": 0.21}], "agreement": {"margin": 0.03, "all methods": {"on_each_member's_sign": {"agree": 2, "disagree": 0}, "on_each_pair's_order": {"agree": 1, "disagree": 0}}, "HSE06 against r²SCAN": {"on_each_member's_sign": {"agree": 2, "disagree": 0}, "on_each_pair's_order": {"agree": 1, "disagree": 0}, "mean_difference": -0.005, "mean_absolute_difference_as_percent_of_the_mean_size": 1.9, "mean_absolute_difference_in_changes_between_members_as_percent_of_their_mean_size": 10.0}, "dielectric-dependent r²SCAN hybrid against r²SCAN": {"on_each_member's_sign": {"agree": 2, "disagree": 0}, "on_each_pair's_order": {"agree": 1, "disagree": 0}, "mean_difference": 0.0, "mean_absolute_difference_as_percent_of_the_mean_size": 0.0, "mean_absolute_difference_in_changes_between_members_as_percent_of_their_mean_size": 0.0}}}]}